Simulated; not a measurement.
{"material": "amorphous SiO₂/largely crystalline HfO₂ with an oxide layer of 75% Ga and 25% La", "family": "dipole layers between amorphous silica and largely crystalline hafnia", "design": {"dopant": "Ga", "codopant": "La", "share": 25}, "added_cations_1e14_per_cm2": {"Ga": 5.44, "La": 1.81}, "method": "Learned potentials made this structure. NEP89 quenched the two films, and PET-MAD relaxed them, and then, with every mass set to 25 u, melted the middle of the stack at 5000 K, held it at 3200 K for 4.5 ps, cooled it to 1400 K in 9 ps and then to 100 K, and relaxed it. r²SCAN at 500 eV (PAW, Γ point, dipole correction) then relaxed it for up to 12 steps, towards 0.12 eV/Å. Atoms tagged 0 stayed where the potentials put them, and those tagged 2 moved as one body. The undoped stacks' and crystalline oxides' values were calculated beforehand in the DFT code, with the same PAW files. A threshold shift is the vacuum step of a blank, which is the same stack with a layer of HfO₂, less this stack's.", "check_against_measurements": "This method missed its check: for six elements, differences between mean shifts were 0.32 V off, where 0.25 was allowed and predicting no change gives 0.44. That supports a large change's direction, and not its size. The other quantities are unchecked. No measured shift was compared for Ga.", "limits": "There is no silicon channel, gate metal or fixed charge, and the layer was put at the interface by hand. The potentials have no explicit long-range electrostatics. PET-MAD's energies favour large dipoles more than r²SCAN's do, so it probably exaggerates differences between layers. The slab's free faces can set its gap. The melt's height is fixed by an assumed volume for each oxide, which the added thickness mostly repeats.", "note": "This is one small glass. Its step scatters from glass to glass by 0.6 to 1.2 V, depending on the layer, so only the mean of many is a prediction. A state's shares are as the DFT code divides it among the atoms, and another division would give other shares.", "zero_of_the_shifts": "The blank only adds HfO₂ to HfO₂, which should shift nothing, yet its vacuum step lies 0.26 ± 0.05 V from that of the stack with no layer, for an unknown cause. So the zero of these shifts is unsure by about that much, and those from the blank were mostly more negative than the measured ones. This layer's mean shift is negative from the blank and positive from the stack with no layer, so the calculation doesn't show which way it moves a threshold.", "threshold_shift_of_all_cells_V": {"mean": -0.151, "standard_error": 0.07, "cells": 128, "mean_from_the_stack_with_no_layer": 0.114}, "r2SCAN": {"vacuum_step_hafnia_less_silica_eV": -1.759, "slab_gap_eV": 3.451, "highest_filled_state_shares": {"Si": 0.0, "O": 0.93, "Hf": 0.0, "Ga": 0.06, "La": 0.0}, "lowest_empty_state_shares": {"Si": 0.0, "O": 0.39, "Hf": 0.61, "Ga": 0.0, "La": 0.0}, "threshold_shift_V": 0.158, "largest_force_left_eV_per_angstrom": 0.099, "dopants": {"Ga": {"effective_coordination_number": 4.2, "oxygen_bond_angstrom": 1.883, "share_of_its_oxygens_on_Si": 0.33, "share_of_its_oxygens_on_Hf": 0.62}, "La": {"effective_coordination_number": 5.09, "oxygen_bond_angstrom": 2.406, "share_of_its_oxygens_on_Si": 0.27, "share_of_its_oxygens_on_Hf": 0.64}}, "Si_O_Si_bridges": 44, "oxygens_on_one_Si": 8, "O_O_bonds": 0}, "structure_from_the_learned_potentials": {"cell_angstrom": [10.5, 10.5, 29.0], "elements": "Si Si Si Si O Si O O O O O O O O Si O Si O O O O Si Si O Si O Si Si O Si O Si O O Si O O Si Si O Si O O O Si O Si O O O O O O O O Si O O O Si O O O O O O Si O O O Si O O O O Hf Hf Hf O O Hf O Hf O Hf O O Hf O O Hf Hf O O Hf Hf O O Hf Hf O O O O Hf O O Hf O Hf O O Hf O O O O O O O Hf O O O O Hf Hf O O O O O Hf Hf O O O O O O O O Hf Hf Ga La La Ga O Ga Ga O O O O O Ga O O O Ga O O O", "tags": "10110101010010101001100110010000001010010001110011011111001011010101111012222222211112211112212111111122111221212121221211121121221112221212222211111111111111111111", "positions_angstrom": [[4.375, 1.199, 11.131], [0.029, 0.477, 6.462], [2.99, 4.402, 12.264], [1.405, 0.949, 10.093], [0.359, 4.674, 5.823], [8.958, 1.568, 10.653], [9.82, 3.483, 7.845], [9.346, 1.161, 14.27], [0.684, 6.24, 8.033], [9.422, 10.465, 17.922], [0.181, 1.954, 5.811], [3.672, 9.9, 8.115], [9.961, 7.753, 10.385], [10.15, 7.222, 5.834], [4.44, 3.922, 9.765], [7.643, 7.976, 5.912], [10.224, 6.295, 9.495], [6.54, 6.491, 7.71], [8.519, 3.264, 5.542], [5.014, 0.015, 10.221], [0.993, 9.071, 12.23], [5.299, 6.483, 8.722], [2.772, 0.63, 7.513], [3.122, 3.01, 13.064], [8.293, 0.284, 13.298], [7.267, 3.893, 7.765], [9.726, 9.904, 8.983], [4.172, 6.744, 13.499], [4.418, 3.445, 8.214], [9.18, 8.419, 6.339], [9.658, 9.838, 5.663], [4.358, 3.107, 6.643], [4.987, 6.878, 5.631], [2.139, 1.494, 8.741], [0.05, 5.295, 12.442], [1.559, 10.446, 6.671], [3.233, 9.851, 13.306], [0.732, 6.16, 6.403], [6.57, 6.749, 6.122], [5.177, 7.984, 9.34], [3.713, 6.039, 6.294], [9.44, 8.628, 7.958], [3.912, 6.239, 7.898], [4.942, 2.609, 10.56], [4.224, 9.277, 9.544], [5.49, 7.666, 13.511], [8.556, 4.02, 8.719], [9.779, 0.637, 7.907], [5.02, 1.094, 12.594], [10.069, 6.871, 12.865], [2.232, 6.563, 5.901], [0.12, 1.742, 10.73], [5.395, 5.264, 9.795], [9.015, 9.335, 12.685], [8.415, 2.943, 9.947], [10.083, 8.298, 11.995], [7.074, 5.351, 5.472], [8.817, 5.601, 9.042], [9.631, 4.348, 13.394], [9.993, 3.36, 6.234], [0.107, 5.332, 10.782], [2.692, 1.018, 11.12], [3.708, 4.437, 5.946], [0.732, 9.997, 9.663], [3.584, 1.677, 6.554], [1.595, 5.023, 12.78], [7.146, 3.866, 6.14], [3.088, 4.316, 10.62], [3.107, 8.836, 10.652], [8.658, 0.062, 9.999], [2.611, 8.846, 12.208], [5.812, 2.971, 5.91], [0.505, 3.0, 15.772], [0.855, 6.596, 23.476], [7.858, 6.596, 23.469], [4.358, 10.477, 21.998], [6.107, 2.641, 23.099], [7.858, 10.479, 22.0], [6.107, 4.112, 21.706], [9.61, 6.64, 21.513], [9.607, 2.641, 23.105], [5.495, 7.459, 17.45], [6.046, 7.738, 15.504], [9.994, 3.075, 18.485], [0.831, 9.458, 17.799], [6.109, 6.64, 21.513], [9.608, 4.112, 21.714], [4.29, 4.146, 18.056], [8.162, 3.596, 16.099], [4.293, 5.419, 19.829], [4.373, 9.233, 17.852], [7.858, 5.227, 21.995], [7.854, 3.789, 23.526], [0.87, 5.533, 19.786], [0.858, 5.229, 22.001], [8.117, 4.16, 18.151], [4.917, 3.883, 16.25], [7.132, 6.015, 15.384], [0.847, 4.194, 17.338], [2.769, 1.408, 19.327], [2.698, 5.466, 17.736], [7.783, 8.549, 16.088], [2.604, 1.392, 21.516], [2.606, 9.365, 21.715], [9.452, 1.351, 19.375], [0.865, 0.548, 19.681], [0.946, 8.124, 19.577], [0.856, 10.479, 22.001], [6.109, 1.389, 21.515], [6.076, 6.702, 19.3], [2.604, 6.643, 21.517], [10.0, 7.942, 17.546], [4.358, 5.228, 21.997], [4.323, 7.967, 19.523], [4.359, 6.594, 23.471], [2.864, 7.372, 12.795], [9.606, 9.363, 21.709], [4.358, 3.786, 23.524], [4.337, 0.102, 19.862], [6.108, 9.361, 21.709], [6.14, 1.101, 19.435], [7.884, 0.148, 19.989], [8.045, 5.44, 19.851], [0.857, 1.346, 23.476], [2.334, 3.011, 18.177], [9.745, 6.844, 19.308], [2.607, 2.641, 23.101], [0.954, 9.769, 15.872], [7.856, 9.038, 23.526], [0.854, 9.039, 23.527], [2.737, 0.074, 17.852], [7.593, 2.445, 19.015], [2.556, 6.845, 19.415], [2.606, 7.891, 23.103], [4.358, 9.036, 23.525], [0.858, 3.789, 23.529], [9.616, 5.467, 17.684], [7.858, 1.346, 23.475], [3.962, 6.585, 15.136], [4.357, 1.344, 23.47], [2.608, 4.114, 21.712], [9.607, 1.392, 21.519], [6.108, 7.89, 23.099], [9.606, 7.89, 23.099], [4.748, 2.562, 13.832], [9.399, 6.865, 15.532], [1.78, 0.909, 14.67], [7.959, 9.257, 17.791], [4.749, 9.316, 15.783], [4.974, 10.364, 14.153], [6.498, 4.282, 15.362], [2.554, 8.021, 17.497], [4.079, 1.303, 15.017], [6.899, 10.352, 13.984], [4.65, 2.477, 19.103], [0.982, 5.806, 15.857], [2.536, 6.642, 16.237], [6.237, 4.972, 18.174], [4.259, 5.296, 12.79], [6.24, 10.181, 18.004], [9.405, 2.986, 14.75], [7.808, 7.875, 19.067], [6.326, 3.37, 13.847], [8.2, 1.358, 12.052]]}, "structure_after_r2SCAN": {"cell_angstrom": [10.5, 10.5, 29.0], "elements": "Si Si Si Si O Si O O O O O O O O Si O Si O O O O Si Si O Si O Si Si O Si O Si O O Si O O Si Si O Si O O O Si O Si O O O O O O O O Si O O O Si O O O O O O Si O O O Si O O O O Hf Hf Hf O O Hf O Hf O Hf O O Hf O O Hf Hf O O Hf Hf O O Hf Hf O O O O Hf O O Hf O Hf O O Hf O O O O O O O Hf O O O O Hf Hf O O O O O Hf Hf O O O O O O O O Hf Hf Ga La La Ga O Ga Ga O O O O O Ga O O O Ga O O O", "tags": "10110101010010101001100110010000001010010001110011011111001011010101111012222222211112211112212111111122111221212121221211121121221112221212222211111111111111111111", "positions_angstrom": [[4.482, 1.176, 11.112], [0.029, 0.477, 6.462], [3.191, 4.262, 12.204], [1.45, 0.935, 10.106], [0.359, 4.674, 5.823], [9.002, 1.563, 10.636], [9.82, 3.483, 7.845], [9.677, 0.891, 14.116], [0.684, 6.24, 8.033], [10.083, 10.191, 17.441], [0.181, 1.954, 5.811], [3.672, 9.9, 8.115], [10.14, 7.64, 10.305], [10.15, 7.222, 5.834], [4.52, 3.879, 9.749], [7.643, 7.976, 5.912], [10.283, 6.209, 9.434], [6.54, 6.491, 7.71], [8.519, 3.264, 5.542], [5.071, -0.021, 10.193], [1.254, 8.786, 12.261], [5.299, 6.483, 8.722], [2.772, 0.63, 7.513], [3.335, 2.929, 13.098], [8.561, 0.085, 13.17], [7.267, 3.893, 7.765], [9.726, 9.904, 8.983], [4.701, 6.555, 13.122], [4.418, 3.445, 8.214], [9.18, 8.419, 6.339], [9.658, 9.838, 5.663], [4.358, 3.107, 6.643], [4.987, 6.878, 5.631], [2.139, 1.494, 8.741], [0.285, 5.116, 12.231], [1.559, 10.446, 6.671], [3.563, 9.676, 13.101], [0.732, 6.16, 6.403], [6.57, 6.749, 6.122], [5.245, 7.988, 9.314], [3.713, 6.039, 6.294], [9.44, 8.628, 7.958], [3.912, 6.239, 7.898], [5.064, 2.565, 10.507], [4.283, 9.269, 9.486], [6.044, 7.409, 12.988], [8.556, 4.02, 8.719], [9.779, 0.637, 7.907], [5.212, 1.072, 12.528], [10.271, 6.669, 12.685], [2.232, 6.563, 5.901], [0.167, 1.744, 10.729], [5.416, 5.258, 9.783], [9.265, 9.197, 12.489], [8.437, 2.936, 9.951], [10.323, 8.131, 11.881], [7.074, 5.351, 5.472], [8.817, 5.601, 9.042], [9.922, 4.101, 13.14], [9.993, 3.36, 6.234], [0.268, 5.156, 10.598], [2.764, 1.006, 11.122], [3.708, 4.437, 5.946], [0.722, 9.992, 9.705], [3.584, 1.677, 6.554], [1.827, 4.991, 12.647], [7.146, 3.866, 6.14], [3.134, 4.158, 10.568], [3.109, 8.803, 10.492], [8.649, 0.072, 9.97], [2.868, 8.654, 12.084], [5.812, 2.971, 5.91], [0.948, 2.781, 15.4], [1.532, 6.231, 22.965], [8.535, 6.23, 22.958], [5.035, 10.112, 21.488], [6.784, 2.276, 22.588], [8.534, 10.113, 21.489], [6.784, 3.747, 21.195], [10.287, 6.275, 21.002], [10.284, 2.276, 22.595], [6.226, 7.268, 16.944], [6.706, 7.718, 14.934], [10.61, 2.792, 18.051], [1.491, 9.163, 17.402], [6.786, 6.274, 21.002], [10.285, 3.747, 21.204], [4.898, 3.829, 17.562], [8.583, 3.397, 15.703], [4.962, 5.049, 19.328], [5.016, 8.931, 17.43], [8.535, 4.861, 21.485], [8.53, 3.424, 23.015], [1.53, 5.155, 19.237], [1.535, 4.863, 21.491], [8.721, 3.836, 17.721], [5.328, 3.729, 15.647], [7.667, 5.912, 14.893], [1.468, 3.96, 16.961], [3.437, 1.1, 18.827], [3.363, 5.183, 17.279], [8.491, 8.365, 15.613], [3.281, 1.027, 21.006], [3.283, 9.0, 21.204], [10.111, 1.046, 18.893], [1.525, 0.213, 19.189], [1.602, 7.767, 19.174], [1.532, 10.114, 21.491], [6.786, 1.024, 21.005], [6.723, 6.389, 18.753], [3.281, 6.278, 21.007], [10.637, 7.661, 17.164], [5.034, 4.862, 21.486], [4.995, 7.605, 19.062], [5.036, 6.228, 22.961], [3.349, 7.19, 12.508], [10.284, 8.998, 21.199], [5.035, 3.421, 23.014], [5.011, -0.24, 19.358], [6.785, 8.996, 21.198], [6.808, 0.772, 18.934], [8.553, -0.208, 19.478], [8.646, 5.12, 19.366], [1.534, 0.981, 22.966], [2.962, 2.724, 17.726], [10.384, 6.526, 18.85], [3.284, 2.275, 22.591], [1.531, 9.474, 15.498], [8.533, 8.672, 23.016], [1.531, 8.673, 23.016], [3.374, -0.231, 17.402], [8.248, 2.123, 18.592], [3.213, 6.518, 18.938], [3.283, 7.526, 22.592], [5.035, 8.67, 23.015], [1.535, 3.424, 23.018], [10.201, 5.167, 17.242], [8.535, 0.981, 22.965], [4.605, 6.462, 14.759], [5.034, 0.979, 22.96], [3.284, 3.748, 21.202], [10.284, 1.027, 21.008], [6.785, 7.524, 22.588], [10.283, 7.525, 22.588], [5.027, 2.579, 13.9], [9.976, 6.574, 15.2], [2.116, 0.772, 14.352], [8.625, 8.979, 17.351], [5.226, 9.071, 15.392], [5.251, 10.3, 13.948], [7.02, 4.215, 14.882], [3.19, 7.729, 17.098], [4.378, 1.153, 14.936], [7.176, 10.029, 13.825], [5.316, 2.114, 18.509], [1.607, 5.538, 15.497], [3.164, 6.383, 15.806], [6.843, 4.665, 17.602], [4.581, 5.054, 12.545], [6.906, 9.89, 17.494], [9.811, 2.733, 14.448], [8.46, 7.557, 18.595], [6.683, 3.172, 13.484], [8.34, 1.277, 12.066]]}, "run_times": ["melt and quench of 2 cells with the learned potential PET-MAD, 64 runs (164 atoms): 2,254 to 5,695 s each on 4 vCPUs (AMD EPYC, Intel Xeon).", "r²SCAN relaxation, 128 runs (164 atoms): 129 to 1,368 s each on 16 vCPUs (AMD EPYC, Intel Xeon).", "HSE06 single point, 4 runs (164 atoms): 398 to 776 s each on 16 vCPUs (AMD EPYC)."]}